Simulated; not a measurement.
{"formula": "K4PtO4", "space_group": "C2/m", "property": "magnetic ground state among collinear orders", "method": {"name": "r²SCAN", "program": "dft", "known_error": "On insulators without a U in our tests, it told rightly whether a magnet has a net moment or is an antiferromagnet in 124 of 135, missed measured ordered moments by 0.4 μB on average, and gave an order to 9 of 22 that really have none. Its competing phases and elements may have used any of our builds. Put on one zero, their energies agreed within 0.13 meV per atom in nine of ten, but about one magnetic run in fifty ended in another state."}, "notes": ["The moments are spins alone, and a site's is that within a sphere whose radius is about 0.4 of its atom's shortest bond.", "The values with spin–orbit coupling rest on a further run, with no atom moved and the spins started along c. All the others leave it out.", "The magnetic orders were compared without spin–orbit coupling, which is strong on Pt, and can change which is lowest."], "caution": "Some of these results are doubtful; see the notes after them.", "structure": {"cell": {"a": 9.027, "b": 6.314, "c": 6.11, "beta": 104.78}, "sites": [["K", "4i", 0.1901, 0, 0.5867], ["K", "4i", 0.3762, 0, 0.1385], ["Pt", "2a", 0, 0, 0], ["O", "8j", 0.1093, 0.2163, 0.2033]], "relaxed_in": "r²SCAN", "starting_structure": "a calculated one, made by putting other elements into a structure from the Materials Project or the Crystallography Open Database and relaxing it with the learned potential PET-OMat"}, "values": {"magnetic_order": "antiferromagnetic", "kind_of_order_is_decided_in_this_method": true, "net_moment_μB_per_formula_unit": 0.0, "site_moments_μB": {"Pt": [0.66, -0.66], "O": [0.35, -0.35, 0.12, -0.12]}, "with_spin_orbit": {"sizes_of_spin_moments_μB": {"Pt": 0.6, "O": {"from": 0.11, "to": 0.32}}}, "without_it_on_the_same_k_points": {"sizes_of_spin_moments_μB": {"Pt": 0.66, "O": {"from": 0.12, "to": 0.35}}}, "list_of_orders_from_another_structure_or_filling": [{"order": "parallel spins", "energy_meV_per_magnetic_atom": 0}, {"order": "spins opposed in half of the Pt–Pt pairs at 5.50 Å and all at 6.09 Å", "energy_meV_per_magnetic_atom": 0.8}, {"order": "the ground state's order (spins opposed in half of the Pt–Pt pairs at 5.50 Å and none at 6.09 Å)", "energy_meV_per_magnetic_atom": 1.1}, {"order": "spins opposed in all of the Pt–Pt pairs at 5.50 Å and all at 6.09 Å", "energy_meV_per_magnetic_atom": 2.7}]}, "ground_state": {"method": "r²SCAN", "program": "dft", "energy_above_hull_meV_per_atom": 0}, "notes_on_the_results": {"notes": ["By their coarse meshes of k-points, the list's energies can be several meV off.", "The runs in the list of orders had another structure, spin state or filling of the orbitals than the ground state, so their energies don't measure the coupling of its spins.", "Spins are opposed in half of the Pt–Pt pairs at 5.51 Å and in none at 6.11 Å. The spins form alternating (110) layers, 5.1 Å apart.", "This is the lowest state found from seven collinear starts. The list's distances and energies, per Pt, are from rougher runs with fewer k-points, on the structure to which parallel spins first relaxed. With the two compared states relaxed and with the full k-points, this state lies 2.3 meV per Pt below parallel spins. The list leaves out further states, from +3.0 up. In the list, the states at 0, +1.1 and +2.7 are metals.", "Parallel spins gain 42 meV per Pt by a distortion that changes the crystal's symmetry, to which an opposed order led, and the comparison allows for that.", "In its magnetic order, a distortion strains the crystal by up to 1.2% and shifts atoms by up to 0.04 Å, which is averaged out in the structure that is given. Before that averaging, Pt has 4 O (2 at 1.89 and 2 at 1.99 Å).", "Without a U, the gap in r²SCAN of a compound with moments on an open d shell can be several times too narrow."]}}